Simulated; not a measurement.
{"formula": "Ba3BiN2", "space_group": "Cmcm", "property": "Bader charges", "method": {"name": "r²SCAN+rVV10, with Bader's analysis of the density", "program": "our DFT code", "known_error": "In our tests on over 100 crystals, our DFT code's and VASP's mean charges of an element differed by 0.01 e in the median, and by about 0.3 e at most, in perchlorates, where our DFT code's match a calculation with all the electrons."}, "notes": ["Sites are numbered by element in the order of the structure's list, and are given only where an element's atoms differ by 0.05 e or more.", "A Bader charge is not an oxidation state: in a salt it's usually smaller, and in an alloy it also counts how the atoms share the space.", "Our own script averages the atoms' charges, and gives any maximum of the density on a bond between two like atoms of a non-metal or metalloid to those atoms.", "The values leave out spin–orbit coupling.", "The remaining notes are on the crystal's structure and ground state.", "Without spin–orbit coupling, the gap in r²SCAN+rVV10 of a compound of Pb, Bi or Po can be far wider than the real one, as it is in PbTe and Bi₂Te₃.", "r²SCAN+rVV10 can choose the wrong magnetic order, or give one to a crystal that really has none."], "structure": {"cell": {"a": 8.555, "b": 13.076, "c": 6.542}, "sites": [["Ba", "4c", 0, 0.1535, 0.25], ["Ba", "8g", 0.2294, 0.412, 0.25], ["Bi", "4c", 0, 0.6706, 0.25], ["N", "8e", 0.0771, 0, 0]], "relaxed_in": "r²SCAN+rVV10", "starting_structure": "a calculated one from the Alexandria database"}, "values": {"mean_charges_e": {"Ba": 1.25, "Bi": -1.89, "N": -0.93}, "charges_of_unlike_sites_e": {"Ba1": 1.21, "Ba2": 1.27}, "mean_basin_volumes_Å3": {"Ba": 30.1, "Bi": 64.9, "N": 13.9}}, "ground_state": {"method": "r²SCAN+rVV10", "program": "our DFT code", "energy_above_hull_meV_per_atom": 87, "magnetic_order": "antiferromagnetic"}, "run_times": {"this_property": ["Our DFT code, r²SCAN+rVV10 single point with Bader charges (24 atoms, 96 k-points, spin-polarised): 62 s on 16 vCPUs (AMD EPYC)."]}}